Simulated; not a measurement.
{"formula": "La2AgGa", "space_group": "Fm-3m", "property": "magnetic moments under pressure", "method": {"name": "r²SCAN, from cells of slightly less and more volume with the shape and atoms relaxed, at 0 K", "program": "dft", "known_error": "In our tests of r²SCAN on three strongly magnetic metals, the net moment's fall with pressure was within 12% of the measured one in two of them, but three times too small in YFe₂, and in 29 crystals whose d ln m/d ln V was 1 or more, another meta-GGA found no magnetic order in half, and typically differed by a factor of two in the rest."}, "caution": "The crystal's structure or ground state is in some doubt; see the notes after the results.", "values": {"log_moment_slope_with_log_volume": -4.79, "hydrostatic_bulk_modulus_GPa": 54.0}, "structure": {"cell": {"a": 7.61}, "sites": [["La", "8c", 0.25, 0.25, 0.25], ["Ag", "4a", 0, 0, 0], ["Ga", "4b", 0.5, 0.5, 0.5]], "relaxed_in": "r²SCAN", "starting_structure": "a calculated one from the Materials Project"}, "ground_state": {"method": "r²SCAN", "program": "dft", "energy_above_hull_meV_per_atom": 25, "magnetic_order": "ferromagnetic", "kind_of_order_is_decided_in_this_method": false}, "notes_on_the_results": {"notes": ["With 2% less and more volume (steps of 0.02 in ln V), and the shape and atoms relaxed, in the same magnetic order, the pressure changes by +1.12 and −1.04 GPa, which is a bulk modulus of 54.0 GPa.", "The integral of the spin density's size, which is 0.08 μB per atom, changes by +9.80% when squeezed and by −9.36% when stretched, so d ln m/d ln V is −4.79. The net moment changes by +0.028 and −0.027 μB per formula unit.", "The remaining notes are on the crystal's structure and ground state.", "DFT often gives a metal weak moments that the real one lacks, so this one's may not be real."]}, "run_times": {"this_property": ["r²SCAN relaxation in a fixed cell, 3 runs (4 atoms, 2,000 k-points, spin-polarised, 1 step): 7 to 10 s each on 16 vCPUs (AMD EPYC), summing to 26 s."]}}